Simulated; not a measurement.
{"formula": "Ca3Pt2Ag", "space_group": "Cmmm", "property": "Bader charges", "method": {"name": "r²SCAN, with Bader's analysis of the density", "program": "our DFT code", "known_error": "In our tests on over 100 crystals, our DFT code's and VASP's mean charges of an element differed by 0.01 e in the median, and by about 0.3 e at most, in perchlorates, where our DFT code's match a calculation with all the electrons."}, "notes": ["A Bader charge is not an oxidation state: in a salt it's usually smaller, and in an alloy it also counts how the atoms share the space.", "Our own script averages the atoms' charges, and gives any maximum of the density on a bond between two like atoms of a non-metal or metalloid to those atoms.", "Electrons between the atoms, as in an electride, count as an atom's unless the density has a maximum there.", "The values leave out spin–orbit coupling."], "structure": {"cell": {"a": 4.993, "b": 14.95, "c": 3.539}, "sites": [["Ca", "2a", 0, 0, 0], ["Ca", "4i", 0, 0.3237, 0], ["Pt", "4j", 0, 0.1596, 0.5], ["Ag", "2c", 0.5, 0, 0.5]], "relaxed_in": "r²SCAN", "starting_structure": "a calculated one from the Alexandria database"}, "values": {"mean_charges_e": {"Ca": 1.36, "Pt": -1.59, "Ag": -0.89}, "mean_basin_volumes_Å3": {"Ca": 13.3, "Pt": 31.9, "Ag": 28.4}}, "ground_state": {"method": "r²SCAN", "program": "our DFT code", "energy_above_hull_meV_per_atom": 36, "magnetic_order": "none"}, "run_times": {"this_property": ["Our DFT code, r²SCAN single point with Bader charges (6 atoms, 640 k-points): 29 s on 4 vCPUs (Intel Xeon)."]}}